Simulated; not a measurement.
{"formula": "Li4TiOsO6", "space_group": "C2", "property": "relaxed structure and formation energy", "method": {"name": "r²SCAN", "program": "dft", "known_error": "On oxides and halides in our tests, it missed measured formation enthalpies by 0.07 eV per atom and volumes by 1% on average. Its competing phases and elements may have used any of our builds. Put on one zero, their energies agreed within 0.13 meV per atom in nine of ten, but about one magnetic run in fifty ended in another state."}, "notes": ["A learned potential took the relaxation's first steps, and DFT finished it. No distortion of lower symmetry was looked for, except any that an order of spins or orbitals brings, so the crystal may be unstable against one.", "The values with spin–orbit coupling rest on a further run, with no atom moved and the spins started along c. All the others leave it out.", "The hull is built from a list of measured and predicted phases of these elements, in the same method. Most of those were relaxed by a learned potential and then loosely by DFT, which in a few left the potential's cell as it was.", "In our tests the cohesive energies of 22 transition metals missed by 0.4 eV per atom on average, and a compound carries its elements' errors in proportion.", "A label such as Li1 counts that element's sites, in the structure's order.", "The formation energy is relative to bcc Li, ω-Ti (lower in r²SCAN than its usual form), hcp Os and O₂ molecules.", "Our list of phases has no other structure of this formula, so none was compared.", "Its gap is called direct or indirect in the zone of the magnetic cell, which is twice as large as the crystal's primitive cell and folds its bands.", "With spin–orbit coupling a gap in r²SCAN is usually too narrow, so it needn't be nearer the real one than the gap without.", "The magnetic orders were compared without spin–orbit coupling, which is strong on Os, and can change which is lowest.", "r²SCAN can choose the wrong magnetic order, or give one to a crystal that really has none."], "caution": "Some of these results are doubtful; see the notes after them.", "structure": {"cell": {"a": 5.083, "b": 8.584, "c": 5.147, "beta": 108.74}, "sites": [["Li", "2a", 0, 0, 0], ["Li", "2a", 0, 0.323, 0], ["Li", "2a", 0, 0.6601, 0], ["Li", "2b", 0, 0.1593, 0.5], ["Ti", "2b", 0, 0.8092, 0.5], ["Os", "2b", 0, 0.5022, 0.5], ["O", "4c", 0.2423, 0.8345, 0.2751], ["O", "4c", 0.2455, 0.4882, 0.2752], ["O", "4c", 0.2447, 0.6636, 0.7544]], "relaxed_in": "r²SCAN", "before_relaxation": {"source": "a calculated one from the Open Quantum Materials Database", "space_group": "C2", "cell": {"a": 5.075, "b": 8.609, "c": 5.134, "beta": 108.72}, "sites": [["Li", "2a", 0, 0, 0], ["Li", "2a", 0, 0.3241, 0], ["Li", "2a", 0, 0.6615, 0], ["Li", "2b", 0, 0.1608, 0.5], ["Ti", "2b", 0, 0.8108, 0.5], ["Os", "2b", 0, 0.5038, 0.5], ["O", "4c", 0.2439, 0.8349, 0.2711], ["O", "4c", 0.2466, 0.4898, 0.2716], ["O", "4c", 0.248, 0.6637, 0.7572]]}}, "values": {"formation_energy_eV_per_atom": -2.243, "energy_above_hull_meV_per_atom": 41, "cohesive_energy_eV_per_atom": 5.26, "band_gap_eV": 1.07, "gap_is_direct": false, "least_direct_gap_eV": 1.18, "density_g_per_cm3": 5.65, "volume_Å3_per_atom": 8.86, "magnetic_order": "antiferromagnetic", "kind_of_order_is_decided_in_this_method": true, "net_moment_μB_per_formula_unit": 0.0, "formation_energy_with_spin_orbit_eV_per_atom": -2.243, "band_gap_with_spin_orbit_eV": 0.81, "dimensions_of_bonding": 3, "is_polar": true, "nearest_neighbours_Å": {"Ti–O": 1.94, "Os–O": 1.96, "Li–O": 2.02}, "neighbours": {"Li1, Li2 and Li3": "6 O at 2.02 to 2.22 Å [LiO₆ octahedron, angles 83 to 95°]", "Li4": "6 O (2 at 2.05, 2 at 2.08 and 2 at 2.12 Å) [LiO₆ octahedron, angles 86 to 94°]", "Ti": "6 O (2 at 1.94, 2 at 1.95 and 2 at 2.10 Å) and 1 Os at 2.63 Å [TiO₆ octahedron, angles 81 to 100°]", "Os": "6 O (2 at 1.96, 2 at 2.03 and 2 at 2.04 Å) and 1 Ti at 2.63 Å [OsO₆ octahedron, angles 83 to 94°]", "O1, O2 and O3": "1 Ti at 1.94 to 2.10 Å, 1 Os at 1.96 to 2.04 Å and 4 Li at 2.02 to 2.22 Å"}, "shortest_distances_of_other_pairs_Å": {"Li–Li": 2.77, "Li–Ti": 2.85, "Li–Os": 2.88}, "lowest_mixture_of_other_formulas": [{"formula": "Li2TiO3", "space_group": "C2/c", "share_of_atoms": 0.5, "formation_energy_eV_per_atom": -2.871, "structure_is_from": "the Materials Project"}, {"formula": "Li3OsO4", "space_group": "P-1", "share_of_atoms": 0.4, "formation_energy_eV_per_atom": -1.806, "structure_is_from": "our own calculations"}, {"formula": "LiOsO3", "space_group": "R3c", "share_of_atoms": 0.083, "formation_energy_eV_per_atom": -1.517, "structure_is_from": "the Materials Project"}, {"formula": "Os", "share_of_atoms": 0.017}], "energy_above_that_mixture_meV_per_atom": 41}, "notes_on_the_results": {"notes": ["Through their 6 O, Li1 to Li3 each share edges with 8 Li, 2 Ti and 2 Os, and corners with 2 Li (Li–O–Li 172 to 178°), 2 Ti and 2 Os. Through its 6 O, Li4 shares edges with 6 Li, 3 Ti and 3 Os, and corners with 6 Li (Li–O–Li 172 to 178°). Through its 6 O, Ti shares edges with 9 Li and 3 Os, and corners with 6 Li. Through its 6 O, Os shares edges with 9 Li and 3 Ti, and corners with 6 Li.", "Without a U, the gap in r²SCAN of a compound with moments on an open d shell can be several times too narrow.", "By the formula's charges, its Os has four 5d electrons, and in an octahedron spin–orbit coupling usually leaves such an ion with no moment (J = 0). So the real crystal may well have no moments on Os, and no order of them. In our tests K₂OsBr₆ and Ba₂YIrO₆ kept their moments even with the coupling, though both are really non-magnetic (Warzanowski et al., doi:10.1103/PhysRevB.108.125120, 2023; and Hammerath et al., arXiv:1707.06027, 2017)."]}, "run_times": {"relaxation_and_ground_state": ["The learned potential PET-MAD, first guess at the structure, which DFT may not use (12 atoms): 11 s on 4 vCPUs (AMD EPYC).", "r²SCAN single point, 8 runs (12 atoms): from 9 s (5×5×5 k-mesh, light settings) to 21 s (100 k-points, spin-polarised) on 4 vCPUs, summing to 1.9 min.", "r²SCAN single point, 9 runs (spin-polarised): from 7 s (24 atoms, 72 k-points, light settings) to 56 s (24 atoms, 224 k-points) on 16 vCPUs, summing to 3.0 min.", "r²SCAN relaxation (12 atoms, 192 k-points, spin-polarised, 8 steps): 10 s on 16 vCPUs (AMD EPYC).", "r²SCAN single point with band energies, 3 runs (24 atoms, spin-polarised): from 15 s (32 k-points, bands at 12 k-points) to 72 s (224 k-points, bands at 181 k-points) on 16 vCPUs (Intel Xeon), summing to 2.4 min.", "r²SCAN+SOC single point with band energies, 2 runs (24 atoms, 32 k-points): 54 s (bands at 12 k-points) and 61 s (with a search for the band edges over many further k-points) on 16 vCPUs (Intel Xeon).", "Together these used 2.1 vCPU-hours."]}}